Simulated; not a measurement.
{"formula": "VW2Se2S4", "space_group": "P3m1", "property": "electronic permittivity and Born charges", "method": {"name": "HSE06 perturbation theory, with the ions held, on the structure from r²SCAN+rVV10, in its magnetic order", "program": "dft", "known_error": "In our tests of HSE06 on 15 magnetic insulators, beside four in which it gave no value or didn't finish, the electronic permittivity was typically 6% from the measured one, and no crystal's mean error was much over 10%, except in two compounds of Eu, whose values were 20 and 51% too high, but no tested crystal was made of layers or chains."}, "notes": ["The indices and the reflectance, at normal incidence, hold well below the gap and above the vibrations, and the polarisability is by Clausius and Mossotti's relation. A single permittivity is a mean over directions, and the single index and the reflectance follow from the mean electronic permittivity. The principal indices are listed lowest first, and the birefringence is their spread.", "Tensors have x along a and y in the plane of a and b, and a Born tensor is that of the atom at its site's listed position, with a row for each direction of the field. An element's sites are numbered in the structure's order.", "The structure's stability wasn't tested in HSE06.", "The values leave out spin–orbit coupling.", "The remaining notes are on the crystal's structure and ground state.", "r²SCAN+rVV10 can choose the wrong magnetic order, or give one to a crystal that really has none."], "caution": "Some of these results are doubtful; see the notes after them.", "values": {"electronic_permittivity": 11.7, "refractive_index": 3.42, "principal_refractive_indices": [2.235, 3.876, 3.876], "birefringence": 1.64, "reflectance_below_the_gap": 0.299, "electronic_polarisability_Å3_per_formula_unit": 32.5, "electronic_permittivity_tensor": [[15.0, 0, 0], [0, 15.0, 0], [0, 0, 5.0]], "born_charges_e": [{"site": "V", "mean": 0.12, "tensor": [[0.12, 0, 0], [0, 0.12, 0], [0, 0, 0.13]]}, {"site": "W1", "mean": -0.43, "tensor": [[-0.48, 0, 0], [0, -0.48, 0], [0, 0, -0.33]]}, {"site": "W2", "mean": -0.47, "tensor": [[-0.52, 0, 0], [0, -0.52, 0], [0, 0, -0.37]]}, {"site": "Se1", "mean": -0.05, "tensor": [[-0.05, 0, 0], [0, -0.05, 0], [0, 0, -0.04]]}, {"site": "Se2", "mean": -0.03, "tensor": [[-0.03, 0, 0], [0, -0.03, 0], [0, 0, -0.04]]}, {"site": "S1", "mean": 0.22, "tensor": [[0.24, 0, 0], [0, 0.24, 0], [0, 0, 0.17]]}, {"site": "S2", "mean": 0.22, "tensor": [[0.24, 0, 0], [0, 0.24, 0], [0, 0, 0.19]]}, {"site": "S3", "mean": 0.21, "tensor": [[0.24, 0, 0], [0, 0.24, 0], [0, 0, 0.14]]}, {"site": "S4", "mean": 0.21, "tensor": [[0.24, 0, 0], [0, 0.24, 0], [0, 0, 0.15]]}]}, "structure": {"cell": {"a": 3.212, "c": 19.498}, "sites": [["V", "1a", 0, 0, 0], ["W", "1a", 0, 0, 0.3546], ["W", "1b", "1/3", "2/3", 0.6732], ["Se", "1b", "1/3", "2/3", 0.0828], ["Se", "1b", "1/3", "2/3", 0.9172], ["S", "1a", 0, 0, 0.5938], ["S", "1a", 0, 0, 0.7527], ["S", "1b", "1/3", "2/3", 0.2752], ["S", "1b", "1/3", "2/3", 0.434]], "relaxed_in": "r²SCAN+rVV10", "starting_structure": "a calculated one from the Alexandria database"}, "ground_state": {"method": "r²SCAN+rVV10", "program": "dft", "energy_above_hull_meV_per_atom": 25, "magnetic_order": "ferromagnetic", "kind_of_order_is_decided_in_this_method": false}, "notes_on_the_results": {"notes": ["Where the gap without exact exchange is narrow or closed, as it is here, HSE06's electronic permittivity can be far off.", "The remaining notes are on the crystal's structure and ground state.", "The magnetic order is undecided, since the lowest states are too close to rank with confidence.", "The V ions lie on a symmetry axis and, by a rough count from the net moment, may have their d level partly filled, and no run started from a Jahn–Teller distortion that alternates from ion to ion. So r²SCAN+rVV10 could have missed a gap that needs such a distortion, or an order of the orbitals or charges.", "Calculated moments can open a gap as narrow as this crystal's in one that is really a metal, as r²SCAN's do in TaSe₂, though a real gap may also be wider."]}, "run_times": {"this_property": ["HSE06 single point (9 atoms, 98 k-points, spin-polarised): 80 s on 16 vCPUs (Intel Xeon).", "HSE06 DFPT permittivity and Born charges with their ground state (9 atoms, 98 k-points, 128-point k-mesh for the field's response in a reduced basis, 288-point k-mesh for the sum of the electric susceptibility, 16-point k-mesh for the exact exchange in that response, spin-polarised): 31 min on 32 vCPUs (AMD EPYC).", "Together these used 17 vCPU-hours."]}}